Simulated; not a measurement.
{"formula": "MnGeON", "space_group": "P4/nmm", "property": "electric field gradients and quadrupole couplings", "method": {"name": "r²SCAN+rVV10", "program": "dft", "known_error": "In our tests on 74 crystals, none a known magnet or with a U, 83 quadrupole couplings lay typically 10% from the measured ones, but small ones can be far off, and in four salts with nearly degenerate d orbitals Fe's Mössbauer splittings were mostly 1.6 to 3 times too large."}, "notes": ["The gradients are for atoms at rest. Vzz is the tensor's principal value of largest size. A coupling is the size of eQVzz/h, for the isotope's tabulated quadrupole moment Q (Stone, IAEA, INDC(NDS)-0833, 2021).", "The gradients are those of the magnetic state, whose order, uneven filling of the orbitals or slight distortion can give a site a gradient or an asymmetry that the structure's symmetry forbids. Where it makes a site's atoms differ, the largest is given. An NQR line leaves out the hyperfine field of that order, which would split it.", "The remaining notes are on the crystal's structure and ground state.", "r²SCAN+rVV10 can give a metal moments that are too large, or that the real one lacks, and can choose the wrong order."], "caution": "Some of these results are doubtful; see the notes after them.", "values": {"sites": {"Mn": {"Vzz_1e21_V_per_m2": 8.87, "asymmetry": 0.0, "Vzz_axis": "along c", "isotope": "55Mn", "quadrupole_coupling_size_MHz": 70.7, "highest_NQR_line_MHz": 21.2}, "Ge": {"Vzz_1e21_V_per_m2": -10.2, "asymmetry": 0.0, "isotope": "73Ge", "quadrupole_coupling_size_MHz": 48.1, "highest_NQR_line_MHz": 8.02}, "O": {"Vzz_1e21_V_per_m2": -1.6, "asymmetry": 0.0, "isotope": "17O", "quadrupole_coupling_size_MHz": 0.993, "highest_NQR_line_MHz": 0.298}, "N": {"Vzz_1e21_V_per_m2": -0.06, "asymmetry": 0.0, "isotope": "14N", "quadrupole_coupling_size_MHz": 0.029, "highest_NQR_line_MHz": 0.022}}}, "structure": {"origin_choice": 2, "cell": {"a": 3.658, "c": 8.146}, "sites": [["Mn", "2a", 0.75, 0.25, 0], ["Ge", "2c", 0.25, 0.25, 0.3772], ["O", "2b", 0.75, 0.25, 0.5], ["N", "2c", 0.25, 0.25, 0.9292]], "relaxed_in": "r²SCAN+rVV10", "starting_structure": "a calculated one from the Open Quantum Materials Database"}, "ground_state": {"method": "r²SCAN+rVV10", "program": "dft", "energy_above_hull_meV_per_atom": 349, "magnetic_order": "antiferromagnetic"}, "notes_on_the_results": {"notes": ["By Löwdin's projections, Mn's d orbitals hold 5.41 electrons, and dxy + dx²−y² − (dxz + dyz)/2 − dz² is −0.15, with z along the axis of Vzz. These counts move charge from anions to cations, so they compare only between sites with like neighbours, and to about 0.03 electron. A positive imbalance makes Vzz more positive, but uneven p orbitals, which aren't counted, often outweigh it.", "At Ge, O and N, a coarser mesh of k-points may change the gradient by up to a quarter, or by 0.04 × 10²¹ V/m² where it is small.", "The remaining notes are on the crystal's structure and ground state.", "Another structure of this formula, one from OQMD in space group Pmc2_1, lies 8 meV per atom below the crystal.", "The ground state's bands, in r²SCAN+rVV10, touch or overlap only slightly, and that functional can close a real gap."]}, "run_times": {"this_property": ["r²SCAN+rVV10 single point with electric field gradients, 2 runs (8 atoms, spin-polarised): 31 s (1,690 k-points) and 52 s (3,388 k-points) on 16 vCPUs (AMD EPYC).", "r²SCAN+rVV10 single point (8 atoms, 768 k-points, spin-polarised): 25 s on 16 vCPUs (AMD EPYC).", "Together these used 29 vCPU-minutes."]}}